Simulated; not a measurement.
{"formula": "ScHfRhGa", "space_group": "P4mm", "property": "electric field gradients and quadrupole couplings", "method": {"name": "r²SCAN", "program": "dft", "known_error": "In our tests on 74 crystals, 83 quadrupole couplings of various elements lay typically 10% from the measured ones, and within 25% four times in five, though small ones can be far off."}, "notes": ["The gradients are for atoms at rest. Vzz is the tensor's principal value of largest size. A coupling is the size of eQVzz/h, for the isotope's tabulated quadrupole moment Q (Stone, IAEA, INDC(NDS)-0833, 2021).", "Spin–orbit coupling is left out, which can move the gradients at and beside Hf. In our tests it moved some heavy elements' by next to nothing, and Bi's in Bi₂Se₃ by over half."], "caution": "Some of these results are doubtful; see the notes after them.", "structure": {"cell": {"a": 3.32, "c": 6.449}, "sites": [["Sc", "1a", 0, 0, 0], ["Hf", "1a", 0, 0, 0.4828], ["Rh", "1b", 0.5, 0.5, 0.2567], ["Ga", "1b", 0.5, 0.5, 0.741]], "relaxed_in": "r²SCAN", "starting_structure": "a calculated one from the Alexandria database"}, "values": {"sites": {"Sc": {"Vzz_1e21_V_per_m2": -1.0, "asymmetry": 0.0, "isotope": "45Sc", "quadrupole_coupling_size_MHz": 5.31, "highest_NQR_line_MHz": 1.14}, "Hf": {"Vzz_1e21_V_per_m2": 4.08, "asymmetry": 0.0, "isotope": "177Hf", "quadrupole_coupling_size_MHz": 333, "highest_NQR_line_MHz": 71.3}, "Rh": {"Vzz_1e21_V_per_m2": -3.8, "asymmetry": 0.0}, "Ga": {"Vzz_1e21_V_per_m2": -0.17, "asymmetry": 0.0, "Vzz_axis": "along c (towards a neighbouring Rh)", "isotope": "69Ga", "quadrupole_coupling_size_MHz": 0.705, "highest_NQR_line_MHz": 0.352}}}, "ground_state": {"method": "r²SCAN", "program": "dft", "energy_above_hull_meV_per_atom": 88, "magnetic_order": "none"}, "notes_on_the_results": {"notes": ["By Löwdin's projections, Ga's p orbital along the axis of Vzz holds 0.93 electrons, and the two across it 0.83 each on average. These counts move charge from anions to cations, so they compare only between sites with like neighbours, and to about 0.03 electron. In our tests an imbalance of under 0.2 electron followed the gradient poorly.", "At Sc, Hf and Rh, a coarser mesh of k-points may change the gradient by up to a quarter, or by 0.04 × 10²¹ V/m² where it is small."]}, "run_times": {"this_property": ["r²SCAN single point with electric field gradients (4 atoms, 13,824 k-points): 29 s on 16 vCPUs (AMD EPYC).", "r²SCAN single point with electric field gradients (4 atoms, 5,600 k-points): 46 s on 4 vCPUs (AMD EPYC).", "r²SCAN single point (4 atoms, 2,800 k-points): 36 s on 4 vCPUs (AMD EPYC).", "Together these used 13 vCPU-minutes."]}}